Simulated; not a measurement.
{"formula": "Na3La3SnS8", "space_group": "R-3m", "property": "band gap", "method": {"name": "HSE06, without phonons or spin–orbit coupling, but for the values that name the coupling", "program": "dft", "known_error": "In our tests on 150 semiconductors to which it gave 1 to 4 eV, HSE06 missed the measured gap by 0.3 eV on average, and was up to about 1 eV too narrow in ionic ones."}, "notes": ["HSE06's band edges were sought on its k-mesh, at points where the ground state's bands lie at or near their edges, and where its own levels pointed to a narrower gap. So a place that symmetry doesn't fix is usually taken from those bands, and is only rough.", "The change that spin–orbit coupling makes to the gap is from HSE06 made self-consistent with it.", "Coordinates of k are in the reciprocal axes of the conventional cell."], "structure": {"cell": {"a": 8.254, "c": 19.661}, "sites": [["Na", "9d", 0.5, 0, 0.5], ["La", "9e", 0.5, 0, 0], ["Sn", "3a", 0, 0, 0], ["S", "6c", 0, 0, 0.2539], ["S", "18h", 0.1504, 0.8496, 0.0755]], "relaxed_in": "r²SCAN+rVV10", "starting_structure": "a calculated one from the Alexandria database"}, "values": {"band_gap_eV": 1.79, "gap_type": "indirect", "valence_top_at": "near k = (0.2, 0.2, 0)", "conduction_bottom_at": "Γ", "least_direct_gap_eV": 1.84, "least_direct_gap_at": "Γ", "band_gap_with_spin_orbit_eV": 1.78, "gap_type_with_spin_orbit": "direct, or nearly so", "least_direct_gap_with_spin_orbit_eV": 1.78}, "ground_state": {"method": "r²SCAN+rVV10", "program": "dft", "energy_above_hull_meV_per_atom": 71, "band_gap_eV": 1.22, "band_gap_with_spin_orbit_eV": 1.22, "magnetic_order": "none"}, "run_times": {"this_property": ["HSE06 single point with band energies, 2 runs (15 atoms): 28 s (2×2×2 k-mesh, bands at 1 k-point) and 2.0 min (50 k-points, bands at 2 k-points) on 16 vCPUs (Intel Xeon).", "HSE06+SOC single point with band energies (15 atoms, 2×2×2 k-mesh, bands at 1 k-point): 75 s on 16 vCPUs (Intel Xeon).", "Together these used 60 vCPU-minutes."]}}